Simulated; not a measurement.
{"series": "HfCp2Cl2* + H* → HfCpCl2* + CpH* (CpH is cyclopentadiene, C5H6) (Cp is cyclopentadienyl, C5H5), on the clean faces of conductors", "what_changes": "the face", "about": "These values are gathered from the members' own records, and the series may have further members that aren't given here. A pair of members is compared in the methods that have both. The methods disagree on it if two put it in opposite orders, each by more than any stated margin, and it's otherwise too close to tell if one is within that margin. Signs are counted likewise. A percentage is null where the mean size is within the margin. Agreement between methods doesn't show that they're right.", "quantities": [{"quantity": "the reaction's energy, in eV", "methods_and_checks": ["Plane-wave PAW DFT. rev-vdW-DF2 made the structures and vibrations, from starts that learned potentials proposed, and r²SCAN+rVV10, optB88-vdW and RPBE are single points on those structures. optB88-vdW is close kin to rev-vdW-DF2, so their agreement shows little, and RPBE has no dispersion, so it binds large fragments too weakly. A star marks what is adsorbed. Each fragment is alone in its cell on a clean face, where a film that grows is crowded and rough. Energies are electronic, with no zero-point energy unless they say so. Against 9 binding energies of H, O and small molecules on Ru, Rh and Ir, derived from measurements, the mean absolute error was 0.33 eV (29% of the mean size) in rev-vdW-DF2, 0.49 (43%) in r²SCAN+rVV10, 0.33 (29%) in optB88-vdW and 0.29 (25%) in RPBE. In rev-vdW-DF2, all of them were too strong. RPBE's error is mostly that of NH₃ and two alkanes, which it binds too weakly or not at all. In rev-vdW-DF2, 7 differences between them of over 0.2 eV (0.61 on average) were 25% off, and 100% had the right sign. So rev-vdW-DF2 missed our pass mark (0.2 eV and 25%, with differences under 50% off and 85% right in sign). Trends between faces are barely tested. No measured case had a halogen, a precursor or a large ligand, or was on Mo or a compound. In all 26 whole reactions that were checked against tabulated enthalpies (of metal halides, carbonyls and RuO₄), all four methods put the way from the gaseous precursor to the film too far uphill, by a mean 1.6 to 1.9 eV a molecule (47% to 57% of the mean size). Their spread doesn't show this error, and how it's shared among the steps is unknown."], "members": [{"member": "HfN(100)", "note": "HfCp2Cl2* is taken as it lands from the gas, with no full bond from its Hf to the slab. A form with one may be much lower, and may be the one in which it lands on another face.", "rev-vdW-DF2": -0.9, "r²SCAN+rVV10": -1.01, "optB88-vdW": -0.91, "RPBE": 0.09}, {"member": "HfSi(210)", "rev-vdW-DF2": -0.21, "r²SCAN+rVV10": -0.13, "optB88-vdW": -0.07, "RPBE": 0.02}], "agreement": {"margin": 0.05, "all methods but RPBE": {"on_each_member's_sign": {"agree": 2, "disagree": 0}, "on_each_pair's_order": {"agree": 1, "disagree": 0}}, "all methods": {"on_each_member's_sign": {"agree": 0, "disagree": 1, "too_close_to_tell": 1}, "on_each_pair's_order": {"agree": 0, "disagree": 1}}, "r²SCAN+rVV10 against rev-vdW-DF2": {"on_each_member's_sign": {"agree": 2, "disagree": 0}, "on_each_pair's_order": {"agree": 1, "disagree": 0}, "mean_difference": -0.015, "mean_absolute_difference_as_percent_of_the_mean_size": 17.1, "mean_absolute_difference_in_changes_between_members_as_percent_of_their_mean_size": 27.5}, "optB88-vdW against rev-vdW-DF2": {"on_each_member's_sign": {"agree": 2, "disagree": 0}, "on_each_pair's_order": {"agree": 1, "disagree": 0}, "mean_difference": 0.065, "mean_absolute_difference_as_percent_of_the_mean_size": 13.5, "mean_absolute_difference_in_changes_between_members_as_percent_of_their_mean_size": 21.7}, "RPBE against rev-vdW-DF2": {"on_each_member's_sign": {"agree": 0, "disagree": 1, "too_close_to_tell": 1}, "on_each_pair's_order": {"agree": 0, "disagree": 1}, "mean_difference": 0.61, "mean_absolute_difference_as_percent_of_the_mean_size": 109.9, "mean_absolute_difference_in_changes_between_members_as_percent_of_their_mean_size": 110.1}}}, {"quantity": "the barrier, as the rise from the reactants to the highest of them, the top and the products, in eV", "methods_and_checks": ["Plane-wave PAW DFT. rev-vdW-DF2 made the structures and vibrations, from starts that learned potentials proposed, and r²SCAN+rVV10, optB88-vdW and RPBE are single points on those structures. optB88-vdW is close kin to rev-vdW-DF2, so their agreement shows little, and RPBE has no dispersion, so it binds large fragments too weakly. A star marks what is adsorbed. Each fragment is alone in its cell on a clean face, where a film that grows is crowded and rough. Energies are electronic, with no zero-point energy unless they say so. Against 15 barriers of small molecules on Ru, Rh, Ir and NiAl, derived from measurements (three are those of functionals that match molecular beams, one of them RPBE), the mean absolute error was 0.41 eV (46% of the mean size) in rev-vdW-DF2, 0.50 (55%) in r²SCAN+rVV10, 0.35 (39%) in optB88-vdW and 0.16 (18%) in RPBE. On average rev-vdW-DF2 put the 7 from the gas 0.56 eV (77%) too low, the 5 splittings on the surface 0.29 eV (31%) too low and the 3 recombinations 0.28 eV (22%) too high. In rev-vdW-DF2, 29 differences between them of over 0.2 eV (0.87 on average) were 58% off, and 86% had the right sign. So rev-vdW-DF2 missed our pass mark (0.2 eV and 25%, with differences under 50% off and 85% right in sign). RPBE met it. Trends between faces are barely tested. No measured case had a halogen, a precursor or a large ligand, or was on Mo or a silicide. In all 26 whole reactions that were checked against tabulated enthalpies (of metal halides, carbonyls and RuO₄), all four methods put the way from the gaseous precursor to the film too far uphill, by a mean 1.6 to 1.9 eV a molecule (47% to 57% of the mean size). Their spread doesn't show this error, and how it's shared among the steps is unknown."], "members": [{"member": "HfN(100)", "note": "On the lowest proposed path DFT couldn't converge this step's saddle, so the barrier is only an estimate, which may be too high or too low. HfCp2Cl2* is taken as it lands from the gas, with no full bond from its Hf to the slab. A form with one may be much lower, and may be the one in which it lands on another face. The minimum just before the top, with the reactants side by side, lies 0.26 eV below them apart, so the barrier from there is that much higher.", "rev-vdW-DF2": 0.89, "r²SCAN+rVV10": 1.11, "optB88-vdW": 0.94, "RPBE": 1.83}, {"member": "HfSi(210)", "note": "On the lowest proposed path DFT couldn't converge this step's saddle, so the barrier is only an estimate, which may be too high or too low. ", "rev-vdW-DF2": 1.42, "r²SCAN+rVV10": 1.57, "optB88-vdW": 1.37, "RPBE": 1.4}], "agreement": {"margin": 0.05, "all methods but RPBE": {"on_each_member's_sign": {"agree": 2, "disagree": 0}, "on_each_pair's_order": {"agree": 1, "disagree": 0}}, "all methods": {"on_each_member's_sign": {"agree": 2, "disagree": 0}, "on_each_pair's_order": {"agree": 0, "disagree": 1}}, "r²SCAN+rVV10 against rev-vdW-DF2": {"on_each_member's_sign": {"agree": 2, "disagree": 0}, "on_each_pair's_order": {"agree": 1, "disagree": 0}, "mean_difference": 0.185, "mean_absolute_difference_as_percent_of_the_mean_size": 16.0, "mean_absolute_difference_in_changes_between_members_as_percent_of_their_mean_size": 13.2}, "optB88-vdW against rev-vdW-DF2": {"on_each_member's_sign": {"agree": 2, "disagree": 0}, "on_each_pair's_order": {"agree": 1, "disagree": 0}, "mean_difference": 0.0, "mean_absolute_difference_as_percent_of_the_mean_size": 4.3, "mean_absolute_difference_in_changes_between_members_as_percent_of_their_mean_size": 18.9}, "RPBE against rev-vdW-DF2": {"on_each_member's_sign": {"agree": 2, "disagree": 0}, "on_each_pair's_order": {"agree": 0, "disagree": 1}, "mean_difference": 0.46, "mean_absolute_difference_as_percent_of_the_mean_size": 41.6, "mean_absolute_difference_in_changes_between_members_as_percent_of_their_mean_size": 181.1}}}]}